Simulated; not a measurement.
{"formula": "HfZr2In", "space_group": "P4/mmm", "property": "electric field gradients and quadrupole couplings", "method": {"name": "r²SCAN", "program": "dft", "known_error": "In our tests on 74 crystals, 83 quadrupole couplings of various elements lay typically 10% from the measured ones, and within 25% four times in five, though small ones can be far off."}, "notes": ["The gradients are for atoms at rest. Vzz is the tensor's principal value of largest size. A coupling is the size of eQVzz/h, for the isotope's tabulated quadrupole moment Q (Stone, IAEA, INDC(NDS)-0833, 2021).", "Spin–orbit coupling is left out, which can move the gradients at and beside Hf and In. In our tests it moved some heavy elements' by next to nothing, and Bi's in Bi₂Se₃ by over half."], "caution": "Some of these results are doubtful; see the notes after them.", "values": {"sites": {"Hf": {"Vzz_1e21_V_per_m2": -9.89, "asymmetry": 0.0, "isotope": "177Hf", "quadrupole_coupling_size_MHz": 806, "highest_NQR_line_MHz": 173}, "Zr": {"Vzz_1e21_V_per_m2": -2.97, "asymmetry": 0.0, "isotope": "91Zr", "quadrupole_coupling_size_MHz": 12.6, "highest_NQR_line_MHz": 3.79}, "In": {"Vzz_1e21_V_per_m2": -0.97, "asymmetry": 0.0, "Vzz_axis": "along c", "isotope": "115In", "quadrupole_coupling_size_MHz": 18.0, "highest_NQR_line_MHz": 3.0}}}, "structure": {"cell": {"a": 4.455, "c": 4.436}, "sites": [["Hf", "1a", 0, 0, 0], ["Zr", "2e", 0, 0.5, 0.5], ["In", "1c", 0.5, 0.5, 0]], "relaxed_in": "r²SCAN", "starting_structure": "a calculated one from the Open Quantum Materials Database"}, "ground_state": {"method": "r²SCAN", "program": "dft", "energy_above_hull_meV_per_atom": 6, "magnetic_order": "none"}, "notes_on_the_results": {"notes": ["By Löwdin's projections, In's p orbital along the axis of Vzz holds 0.89 electrons, and the two across it 0.89 each on average. These counts move charge from anions to cations, so they compare only between sites with like neighbours, and to about 0.03 electron. In our tests an imbalance of under 0.2 electron followed the gradient poorly.", "At Hf and Zr, a coarser mesh of k-points may change the gradient by up to a quarter, or by 0.04 × 10²¹ V/m² where it is small."]}, "run_times": {"this_property": ["r²SCAN single point with electric field gradients (4 atoms, 11,016 k-points): 18 s on 16 vCPUs (AMD EPYC).", "r²SCAN single point with electric field gradients (4 atoms, 4,212 k-points): 23 s on 4 vCPUs (AMD EPYC).", "r²SCAN single point (4 atoms, 2,420 k-points): 16 s on 4 vCPUs (AMD EPYC).", "Together these used 7.4 vCPU-minutes."]}}